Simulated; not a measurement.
{"material": "amorphous Al₀.₈Nb₀.₂O₁.₇ on 4H-SiC", "family": "amorphous insulators on GaN and silicon carbide", "design": {"channel": "4H-SiC", "host": "Al", "guest": "Nb", "share": 0.2, "nitrogen": 0}, "what": "one cell of amorphous Al₀.₈Nb₀.₂O₁.₇", "formula": "Al35Nb9O75", "method": "Quenched from the melt with the learned potential PET-MAD, which also gave the vibrations, and relaxed with its cell in r²SCAN (our DFT code). The gap with vibrations is from one snapshot, so its difference from the gap at rest is noisy. A gap is at Γ. It passes over one filled level for every 20 anions, and up to as many empty ones that are spread over fewer than ten atoms. Our DFT code is version 0.2.0, and VASP is version 6.6.1, in our patched build r10. PET-MAD gives forces in two ways, as the gradient of its energy and by a quicker direct prediction, which needn't agree with it. This cell was quenched with the gradient, and the glasses in the method's own check against measurements with the direct forces. The optical permittivity is from r²SCAN in VASP.", "check_against_measurements": {"summary": "Barriers for holes were compared with 18 photoemission values from three groups, mostly of simple oxides on GaN. A change of insulator within one group's values was 0.63 eV off, against 1.03 eV for predicting no change, but among the metal oxides alone it was hardly better than predicting no change. Barriers for electrons failed the same check (1.6 eV off, no better than no change), and oxynitrides, the interface's own dipole and the other properties are unchecked.", "properties": {"barrier for holes": {"bar": "missed, with an error in a change of 0.63 eV, where 0.5 was allowed and predicting no change gives 1.03", "least_change_taken_as_resolved": "0.65 eV"}}, "failed": {"barrier for electrons": "an error in a change of 1.63 eV, against a bar of 0.50 and 1.60 for predicting no change"}}, "known_limit": "Against 12 measured cases on GaN and SiC, ten of this method's conduction edges were within about 0.8 eV, as often high as low. MgO's was about 3 eV too low, and that of an oxide of Al and Ti 1.5 eV too high. So a change in the barrier for electrons between insulators was no better than predicting none.", "caveats": ["By our own rule, a cell is partly crystallised if its cations' strongest Bragg peak is over half a perfect crystal's. Glassy ones have 0.15 to 0.4 of it, and some lie between.", "The hybrid's gaps of these glasses can miss those of real films by about 2 eV either way. Silica's is 9.9 eV against a measured 8.9 (Afanas'ev and Stesmans, 2000), and MgO's barriers on GaN are 2.3 eV for holes and 0.1 for electrons, against a measured 1.2 and 2.8 (Supardan and colleagues, 2019)."], "quench_ps": 14.1, "partly_crystallised": false, "density_g_cm3": 3.329, "optical_permittivity_zz": 2.995, "gap_ev": {"r2scan": 4.122, "hse06": 5.287, "dielectric_dependent_pbe0": 6.888, "dielectric_dependent_pbe0_with_vibrations": 6.483}, "cations": {"Al": {"anions_around": 4.429, "median_bond_angstrom": 1.798}, "Nb": {"anions_around": 5.667, "median_bond_angstrom": 1.959}}, "largest_force_left_ev_angstrom": 0.019, "structure_from_learned_potential": {"lattice_angstrom": [[11.462, 0.0, 0.0], [0.0, 11.462, 0.0], [0.0, 0.0, 11.462]], "sites_fractional": [["O", 0.7042, 0.28, 0.9514], ["O", 0.65, 0.6027, 0.3969], ["O", 0.6489, 0.0435, 0.3093], ["O", 0.1897, 0.527, 0.8437], ["Al", 0.7879, 0.5391, 0.7141], ["O", 0.8107, 0.4936, 0.5646], ["Al", 0.0296, 0.6606, 0.3576], ["O", 0.9414, 0.0994, 0.854], ["Al", 0.075, 0.1623, 0.9087], ["O", 0.469, 0.4053, 0.3114], ["O", 0.4926, 0.8048, 0.2843], ["O", 0.677, 0.6477, 0.6389], ["Al", 0.5731, 0.6116, 0.8313], ["O", 0.1976, 0.9814, 0.4879], ["Al", 0.7149, 0.8575, 0.9481], ["O", 0.3848, 0.9637, 0.1265], ["Al", 0.7101, 0.5432, 0.1015], ["Al", 0.2323, 0.6538, 0.4979], ["Al", 0.7649, 0.6399, 0.4972], ["Al", 0.6577, 0.1626, 0.6358], ["Nb", 0.7074, 0.8083, 0.6738], ["O", 0.5779, 0.5926, 0.1962], ["Nb", 0.9093, 0.0419, 0.7075], ["Al", 0.9835, 0.1036, 0.1752], ["O", 0.1124, 0.0033, 0.2217], ["Al", 0.2757, 0.2662, 0.5867], ["Nb", 0.8418, 0.8331, 0.1885], ["O", 0.9842, 0.7964, 0.2751], ["Al", 0.9679, 0.3278, 0.7304], ["O", 0.2325, 0.3872, 0.2681], ["O", 0.0469, 0.2163, 0.2751], ["Al", 0.7057, 0.3411, 0.7996], ["O", 0.6134, 0.569, 0.986], ["O", 0.6547, 0.7501, 0.8461], ["O", 0.6048, 0.2149, 0.7736], ["O", 0.4272, 0.9756, 0.446], ["Al", 0.9696, 0.5014, 0.5144], ["Al", 0.3256, 0.6162, 0.7886], ["O", 0.6512, 0.4855, 0.7785], ["O", 0.2682, 0.5883, 0.0845], ["O", 0.64, 0.8536, 0.0873], ["O", 0.2486, 0.6032, 0.6472], ["Al", 0.1821, 0.5024, 0.1767], ["Al", 0.9464, 0.7923, 0.7633], ["O", 0.0352, 0.5787, 0.9918], ["O", 0.9002, 0.6151, 0.4222], ["O", 0.0516, 0.5721, 0.2253], ["O", 0.1063, 0.5545, 0.4629], ["O", 0.1905, 0.0916, 0.8491], ["O", 0.8832, 0.6606, 0.7283], ["O", 0.1187, 0.7627, 0.4449], ["Al", 0.1708, 0.4794, 0.6945], ["Nb", 0.4455, 0.5766, 0.0513], ["O", 0.8212, 0.6473, 0.1472], ["O", 0.8195, 0.8829, 0.7916], ["O", 0.6702, 0.0092, 0.9203], ["O", 0.9372, 0.3619, 0.4522], ["O", 0.8749, 0.0001, 0.2255], ["O", 0.0538, 0.3141, 0.8616], ["O", 0.3174, 0.5892, 0.3866], ["Nb", 0.0062, 0.2052, 0.4408], ["Al", 0.0981, 0.444, 0.9372], ["O", 0.1274, 0.3917, 0.0786], ["O", 0.6483, 0.3683, 0.4227], ["Nb", 0.4315, 0.2669, 0.173], ["O", 0.4277, 0.4072, 0.0934], ["Al", 0.3265, 0.0012, 0.562], ["O", 0.7416, 0.2883, 0.633], ["O", 0.2457, 0.3531, 0.6995], ["O", 0.9977, 0.9135, 0.6707], ["O", 0.3722, 0.3438, 0.493], ["O", 0.8491, 0.4045, 0.7879], ["O", 0.1527, 0.2369, 0.495], ["O", 0.8498, 0.4475, 0.0619], ["O", 0.6813, 0.4049, 0.1842], ["O", 0.9667, 0.1935, 0.6412], ["Al", 0.43, 0.8037, 0.6527], ["Al", 0.3297, 0.4418, 0.3755], ["Al", 0.7828, 0.3387, 0.4936], ["Al", 0.9424, 0.5597, 0.1121], ["O", 0.2901, 0.2018, 0.1402], ["O", 0.8518, 0.8462, 0.0264], ["Al", 0.5102, 0.296, 0.4353], ["Al", 0.3189, 0.0603, 0.7833], ["O", 0.5395, 0.1836, 0.0853], ["Al", 0.4941, 0.8604, 0.1306], ["O", 0.4396, 0.0894, 0.873], ["Al", 0.2424, 0.9308, 0.1606], ["O", 0.5593, 0.166, 0.5192], ["O", 0.3298, 0.1332, 0.6388], ["O", 0.4582, 0.6772, 0.7306], ["Al", 0.611, 0.71, 0.2933], ["Nb", 0.5824, 0.1384, 0.9263], ["O", 0.1709, 0.8285, 0.072], ["Al", 0.6114, 0.4724, 0.3085], ["O", 0.2556, 0.8631, 0.3002], ["O", 0.4413, 0.7342, 0.0591], ["Nb", 0.1021, 0.9182, 0.3773], ["O", 0.7318, 0.8001, 0.299], ["O", 0.0284, 0.4474, 0.6524], ["O", 0.5656, 0.8738, 0.6334], ["O", 0.9922, 0.0379, 0.429], ["Al", 0.7779, 0.1127, 0.2892], ["O", 0.0653, 0.1676, 0.062], ["O", 0.352, 0.7728, 0.5189], ["O", 0.4629, 0.1914, 0.3255], ["Al", 0.1521, 0.2659, 0.1656], ["O", 0.7895, 0.7959, 0.5364], ["Al", 0.7718, 0.3161, 0.0896], ["Al", 0.3816, 0.8387, 0.3822], ["O", 0.2805, 0.7386, 0.8691], ["O", 0.4268, 0.547, 0.8893], ["O", 0.0502, 0.7823, 0.8691], ["Nb", 0.1567, 0.7134, 0.9644], ["O", 0.8206, 0.1931, 0.4158], ["O", 0.833, 0.1978, 0.1659], ["O", 0.7539, 0.0443, 0.6492], ["O", 0.3439, 0.9268, 0.6976], ["Al", 0.534, 0.0716, 0.3952]]}, "structure_after_r2scan": {"lattice_angstrom": [[11.519, -0.117, -0.231], [-0.117, 11.304, -0.271], [-0.231, -0.271, 11.43]], "sites_fractional": [["O", 0.7048, 0.2791, 0.9485], ["O", 0.6441, 0.5984, 0.4036], ["O", 0.6409, 0.0397, 0.2957], ["O", 0.1867, 0.539, 0.8513], ["Al", 0.7875, 0.5379, 0.7158], ["O", 0.8049, 0.4869, 0.5653], ["Al", 0.0198, 0.6633, 0.3677], ["O", 0.9394, 0.1033, 0.8396], ["Al", 0.073, 0.1632, 0.9062], ["O", 0.4687, 0.4054, 0.3101], ["O", 0.4924, 0.7985, 0.2904], ["O", 0.6809, 0.6479, 0.647], ["Al", 0.5758, 0.6094, 0.8356], ["O", 0.2022, 0.9901, 0.4831], ["Al", 0.7096, 0.8572, 0.9601], ["O", 0.3902, 0.9661, 0.1503], ["Al", 0.7154, 0.54, 0.1023], ["Al", 0.2247, 0.6525, 0.4981], ["Al", 0.7613, 0.6375, 0.5072], ["Al", 0.6535, 0.1541, 0.6297], ["Nb", 0.6984, 0.8174, 0.6781], ["O", 0.5808, 0.5896, 0.1966], ["Nb", 0.9088, 0.0413, 0.6895], ["Al", 0.981, 0.1037, 0.1731], ["O", 0.1141, 0.0038, 0.2222], ["Al", 0.2841, 0.2752, 0.5925], ["Nb", 0.833, 0.8298, 0.1901], ["O", 0.9774, 0.7983, 0.285], ["Al", 0.9662, 0.3285, 0.7338], ["O", 0.2363, 0.3713, 0.2702], ["O", 0.0473, 0.2193, 0.275], ["Al", 0.7061, 0.3373, 0.7965], ["O", 0.6201, 0.5712, 0.987], ["O", 0.658, 0.7529, 0.8477], ["O", 0.6034, 0.2061, 0.7681], ["O", 0.4259, 0.9724, 0.4433], ["Al", 0.962, 0.506, 0.5254], ["Al", 0.3312, 0.6219, 0.7913], ["O", 0.6512, 0.4823, 0.7765], ["O", 0.2915, 0.5804, 0.1128], ["O", 0.6478, 0.8596, 0.1014], ["O", 0.2465, 0.609, 0.6501], ["Al", 0.1962, 0.5142, 0.2105], ["Al", 0.9492, 0.7937, 0.7405], ["O", 0.0369, 0.5875, 0.9946], ["O", 0.8929, 0.6176, 0.4319], ["O", 0.0558, 0.5764, 0.236], ["O", 0.095, 0.5585, 0.475], ["O", 0.1869, 0.0946, 0.8443], ["O", 0.8997, 0.6505, 0.7112], ["O", 0.1207, 0.7667, 0.4487], ["Al", 0.1688, 0.4853, 0.6984], ["Nb", 0.4473, 0.5783, 0.056], ["O", 0.8291, 0.6461, 0.1511], ["O", 0.8289, 0.8853, 0.7766], ["O", 0.6685, 0.0029, 0.9187], ["O", 0.9341, 0.3631, 0.4523], ["O", 0.8756, 0.9991, 0.2256], ["O", 0.0587, 0.3172, 0.8636], ["O", 0.2846, 0.5759, 0.3668], ["Nb", 0.0097, 0.2107, 0.44], ["Al", 0.104, 0.4502, 0.9463], ["O", 0.128, 0.4043, 0.0888], ["O", 0.6504, 0.3598, 0.4151], ["Nb", 0.4273, 0.2618, 0.1619], ["O", 0.4392, 0.3992, 0.0842], ["Al", 0.3323, 0.0083, 0.5589], ["O", 0.7398, 0.2815, 0.6317], ["O", 0.2605, 0.3712, 0.7043], ["O", 0.998, 0.9129, 0.6516], ["O", 0.3809, 0.3458, 0.4964], ["O", 0.8491, 0.4056, 0.7908], ["O", 0.1566, 0.2471, 0.5005], ["O", 0.8554, 0.4438, 0.0647], ["O", 0.6877, 0.4047, 0.1838], ["O", 0.9659, 0.1965, 0.6342], ["Al", 0.4249, 0.8029, 0.6531], ["Al", 0.3342, 0.4324, 0.3774], ["Al", 0.7823, 0.3299, 0.4929], ["Al", 0.9516, 0.559, 0.1157], ["O", 0.2836, 0.2007, 0.1188], ["O", 0.8489, 0.8415, 0.0276], ["Al", 0.5117, 0.2928, 0.4314], ["Al", 0.3135, 0.0626, 0.7812], ["O", 0.5434, 0.1794, 0.0823], ["Al", 0.5014, 0.8655, 0.1438], ["O", 0.437, 0.0874, 0.8736], ["Al", 0.2447, 0.9311, 0.1672], ["O", 0.5564, 0.1622, 0.5095], ["O", 0.3345, 0.1411, 0.644], ["O", 0.4604, 0.6802, 0.7331], ["Al", 0.6106, 0.7068, 0.3037], ["Nb", 0.5843, 0.136, 0.9227], ["O", 0.1735, 0.8277, 0.0696], ["Al", 0.6138, 0.4666, 0.3064], ["O", 0.2501, 0.8529, 0.298], ["O", 0.452, 0.7394, 0.0575], ["Nb", 0.0998, 0.9193, 0.3735], ["O", 0.7317, 0.797, 0.3043], ["O", 0.0276, 0.4444, 0.6576], ["O", 0.5559, 0.8826, 0.6401], ["O", 0.9942, 0.0408, 0.4295], ["Al", 0.7731, 0.1081, 0.2825], ["O", 0.0575, 0.1675, 0.0593], ["O", 0.3554, 0.7587, 0.5121], ["O", 0.4554, 0.1884, 0.3165], ["Al", 0.1513, 0.2702, 0.1634], ["O", 0.772, 0.798, 0.5386], ["Al", 0.7754, 0.3132, 0.0901], ["Al", 0.3772, 0.8311, 0.3805], ["O", 0.282, 0.7468, 0.8692], ["O", 0.4283, 0.5487, 0.8898], ["O", 0.0499, 0.7987, 0.8554], ["Nb", 0.1489, 0.7214, 0.9476], ["O", 0.8206, 0.1867, 0.4135], ["O", 0.8296, 0.1924, 0.1628], ["O", 0.7488, 0.0357, 0.6392], ["O", 0.3374, 0.9278, 0.6898], ["Al", 0.5262, 0.0666, 0.3797]]}, "run_times": ["r²SCAN and HSE06 on the channel's crystal in our DFT code (8 atoms): 8 s on 16 vCPUs (Intel Xeon).", "melt and quench of the insulator on the channel with PET-MAD, 10 runs (288 atoms): 848 to 2,480 s each on 16 vCPUs (AMD EPYC, Intel Xeon).", "r²SCAN relaxation of the stack in our DFT code, 10 runs (384 atoms): 169 to 578 s each on 16 vCPUs (Intel Xeon).", "melt, quench and vibrations of the glass with PET-MAD, on its energy's gradient, 6 runs (119 atoms): 3,544 to 3,651 s each on 4 vCPUs (AMD EPYC).", "r²SCAN relaxation of the glass in our DFT code, 6 runs (119 atoms): 102 to 471 s each on 16 vCPUs (AMD EPYC, Intel Xeon).", "levels of the glass in our DFT code, once with HSE06 and twice with dielectric-dependent PBE0, 6 runs (119 atoms): 171 to 263 s each on 16 vCPUs (AMD EPYC)."]}